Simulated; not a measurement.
{"material": "amorphous Zn₆₂Hf₂₈Al₁₀ oxide", "family": "amorphous oxide semiconductors", "design": {"base": "Zn", "second": "Al", "second_percent": 10, "third": "Hf", "third_percent": 28, "fourth": null, "fourth_percent": 0}, "nominal_atomic_percent": {"Al": 4.29, "Hf": 12.02, "O": 57.08, "Zn": 26.61}, "method": "One cell of this glass, which learned potentials quenched from the melt and DFT then relaxed. One cell's values scatter about the glass's. Springs kept the hot anions from pairing. So fast a quench leaves more disorder than a real glass has, and the composition may really crystallise or unmix. VASP then calculated the cells in r²SCAN+rVV10 at one k-point, without spin. A cell counts as relaxed if no force is over 0.15 eV/Å. A learned potential proposes how the ions follow a strain or a field, and directions in which it slides are pinned. That can leave one cell's modulus a fifth too high. The moduli are Voigt's averages, an upper bound. Neighbours are counted within 1.32 times the cation's usual distance to its three nearest anions, and their means are over the cations. The mean bond length averages each kind of bond's median. The formation energy is from the elements' crystals and molecules, whose runs had their own cutoff and k-meshes, with no correction. The electrons' responses are plain r²SCAN's. The spectrum is of independent electrons on a finer mesh, with the empty bands raised by HSE06's shift. Tauc's line is fitted where α is 30,000 to 200,000 per cm, and no gap is given where it ends well below the cells' lowest transitions. The index is at 633 nm, from ε∞ in a finite field, with that spectrum's dispersion.", "check_against_measurements": {"summary": "Against measurements on dense films and bulk glasses of oxides and oxynitrides, this method's mean error, and its root-mean-square error in a change, were: density 1% low and 5% (45 cases); Young's modulus 18% low and 21% (29 cases); index 1% high and 3% (34 cases); dielectric constant κ 3% low and 37% (76 cases); Tauc gap 13% low and 23% (31 cases, and 1 with no value). Over amorphous materials of all sorts, they were 1% high and 2% for 50 bond lengths, and 1% high and 13% for 53 coordination numbers. No formation energy or thermal conductivity was compared.", "properties": {"density": {"bar": "met", "least_change_taken_as_resolved": "12%"}, "Young's modulus": {"bar": "missed, with an error in a change of 21% (23% among films), against a bar of 11% and 64% for predicting no change", "least_change_taken_as_resolved": "26%"}, "refractive index": {"bar": "missed, with an error in a change of 4.1% among films, against a bar of 3.5% and 19% for predicting no change", "least_change_taken_as_resolved": "7%"}, "dielectric constant κ": {"bar": "missed, with an error in a change of 37% (45% among films), against a bar of 15% and 90% for predicting no change", "least_change_taken_as_resolved": "57%"}, "mean bond length": {"bar": "missed, with an error in a change of 2.7% among films, against a bar of 2% and 22% for predicting no change", "least_change_taken_as_resolved": "4%"}, "mean coordination number": {"bar": "missed, with an error in a change of 13% (15% among films), against a bar of 10% and 69% for predicting no change", "least_change_taken_as_resolved": "17%"}}}, "atoms_in_the_cell": {"Al": 4, "Hf": 12, "O": 57, "Zn": 27}, "density_g_per_cm3": 6.821, "youngs_modulus_gpa": 127.108, "mean_coordination": 4.86, "mean_bond_length_angstrom": 2.026, "formation_energy_ev_per_atom": -2.494, "bulk_modulus_gpa": 128.582, "shear_modulus_gpa": 47.597, "failures": [], "structure_from_the_learned_potential": {"cubic_cell_side_angstrom": 10.635, "positions_angstrom": {"Al": [[2.129, 4.136, 2.85], [6.36, 1.242, 4.007], [9.672, 4.513, 10.539], [3.44, 1.19, 8.983]], "Hf": [[1.079, 7.409, 3.932], [7.116, 8.752, 1.981], [4.272, 3.531, 0.193], [9.902, 7.693, 0.564], [3.103, 2.297, 6.06], [0.41, 4.942, 5.786], [0.417, 10.534, 5.742], [10.035, 7.646, 7.322], [8.758, 2.547, 5.563], [4.566, 8.504, 9.738], [3.111, 1.142, 3.184], [0.902, 1.957, 0.548]], "O": [[2.085, 1.534, 7.707], [5.964, 6.975, 9.475], [7.367, 2.669, 3.746], [3.042, 4.958, 9.58], [7.265, 3.462, 6.664], [3.758, 7.654, 8.122], [9.129, 9.503, 1.357], [8.087, 0.752, 9.039], [8.352, 4.999, 9.533], [7.172, 0.69, 5.585], [8.133, 6.803, 7.047], [2.748, 7.71, 2.975], [0.105, 3.364, 9.676], [0.492, 9.321, 4.139], [5.566, 7.675, 2.615], [9.265, 9.339, 6.314], [2.645, 2.991, 4.051], [7.914, 7.216, 0.898], [10.142, 6.763, 5.333], [5.753, 4.763, 1.222], [9.823, 3.757, 4.341], [9.87, 1.256, 6.763], [9.358, 8.199, 9.169], [5.42, 4.027, 9.212], [2.662, 2.313, 10.202], [3.559, 7.465, 0.411], [6.609, 0.113, 2.685], [10.397, 7.036, 2.452], [1.055, 8.628, 0.236], [0.31, 0.567, 9.714], [4.361, 9.032, 5.61], [2.012, 4.01, 6.636], [4.695, 1.2, 4.61], [9.781, 3.822, 6.863], [6.02, 9.55, 0.224], [3.166, 4.908, 1.658], [2.129, 0.705, 5.077], [1.225, 5.274, 3.828], [9.653, 0.865, 4.266], [8.83, 4.292, 1.517], [0.863, 3.527, 1.804], [3.855, 10.068, 2.332], [9.636, 1.497, 1.27], [4.56, 3.703, 6.004], [4.552, 1.38, 7.468], [4.227, 2.233, 1.9], [7.216, 5.463, 4.188], [1.49, 0.662, 2.022], [6.256, 9.388, 7.894], [2.198, 6.757, 5.623], [0.434, 5.988, 7.68], [7.886, 8.445, 3.817], [0.174, 5.881, 0.072], [4.998, 1.508, 10.087], [1.055, 9.136, 7.247], [3.283, 10.104, 9.415], [5.271, 6.054, 6.642]], "Zn": [[2.752, 8.312, 6.644], [4.487, 6.332, 1.886], [7.481, 7.851, 8.697], [5.195, 0.526, 1.256], [5.304, 10.629, 6.286], [8.177, 6.911, 4.901], [2.508, 8.958, 1.44], [0.208, 1.957, 8.267], [9.075, 2.58, 2.677], [8.232, 10.55, 7.384], [5.465, 7.9, 6.802], [7.067, 4.48, 2.597], [8.288, 4.872, 7.672], [4.629, 5.723, 8.551], [5.702, 2.973, 7.68], [8.382, 10.009, 4.623], [1.355, 9.649, 9.23], [2.109, 6.095, 0.258], [10.162, 5.083, 2.688], [3.497, 5.412, 6.048], [6.146, 4.693, 5.485], [10.333, 10.546, 2.576], [6.323, 0.321, 9.401], [1.414, 4.565, 8.631], [4.329, 8.676, 3.713], [6.932, 5.683, 10.615], [9.127, 0.195, 10.511]]}}, "structure_relaxed_by_dft": {"cubic_cell_side_angstrom": 10.625, "positions_angstrom": {"Al": [[2.118, 4.123, 2.854], [6.351, 1.252, 4.005], [9.647, 4.504, 10.526], [3.433, 1.198, 8.974]], "Hf": [[1.077, 7.402, 3.929], [7.111, 8.752, 1.972], [4.27, 3.535, 0.199], [9.891, 7.684, 0.56], [3.096, 2.291, 6.056], [0.413, 4.936, 5.779], [0.417, 10.535, 5.747], [10.044, 7.647, 7.307], [8.744, 2.543, 5.552], [4.563, 8.498, 9.746], [3.108, 1.131, 3.192], [0.895, 1.949, 0.544]], "O": [[2.074, 1.532, 7.7], [5.954, 6.979, 9.465], [7.365, 2.675, 3.742], [3.038, 4.946, 9.581], [7.257, 3.448, 6.653], [3.768, 7.659, 8.115], [9.117, 9.485, 1.363], [8.088, 0.772, 9.02], [8.334, 5.0, 9.519], [7.174, 0.703, 5.572], [8.131, 6.803, 7.039], [2.759, 7.691, 2.977], [0.095, 3.357, 9.676], [0.49, 9.318, 4.142], [5.568, 7.663, 2.594], [9.26, 9.326, 6.299], [2.635, 2.981, 4.056], [7.905, 7.212, 0.886], [10.141, 6.761, 5.332], [5.734, 4.754, 1.225], [9.824, 3.752, 4.334], [9.855, 1.251, 6.75], [9.356, 8.19, 9.156], [5.421, 4.024, 9.215], [2.652, 2.309, 10.196], [3.545, 7.455, 0.411], [6.6, 0.121, 2.681], [10.39, 7.021, 2.446], [1.048, 8.627, 0.246], [0.311, 0.563, 9.706], [4.382, 9.024, 5.607], [2.018, 4.012, 6.635], [4.689, 1.196, 4.615], [9.776, 3.811, 6.858], [6.019, 9.551, 0.215], [3.15, 4.89, 1.657], [2.128, 0.707, 5.071], [1.229, 5.268, 3.832], [9.652, 0.878, 4.259], [8.816, 4.279, 1.51], [0.854, 3.513, 1.808], [3.861, 10.056, 2.335], [9.62, 1.489, 1.257], [4.562, 3.687, 5.975], [4.544, 1.385, 7.465], [4.215, 2.238, 1.909], [7.224, 5.46, 4.183], [1.498, 0.652, 2.017], [6.288, 9.4, 7.863], [2.19, 6.75, 5.611], [0.445, 5.989, 7.673], [7.864, 8.442, 3.812], [0.164, 5.871, 0.062], [4.986, 1.52, 10.084], [1.058, 9.13, 7.232], [3.297, 10.101, 9.408], [5.258, 6.038, 6.632]], "Zn": [[2.759, 8.307, 6.631], [4.461, 6.323, 1.897], [7.485, 7.819, 8.691], [5.186, 0.539, 1.255], [5.311, 10.623, 6.289], [8.165, 6.916, 4.909], [2.5, 8.955, 1.452], [0.178, 1.964, 8.262], [9.083, 2.567, 2.674], [8.195, 10.512, 7.377], [5.473, 7.886, 6.808], [7.056, 4.468, 2.597], [8.281, 4.867, 7.656], [4.613, 5.722, 8.543], [5.694, 2.982, 7.669], [8.389, 10.004, 4.611], [1.371, 9.646, 9.225], [2.095, 6.085, 0.269], [10.136, 5.072, 2.697], [3.491, 5.397, 6.026], [6.144, 4.688, 5.469], [10.334, 10.532, 2.571], [6.322, 0.356, 9.394], [1.408, 4.565, 8.628], [4.347, 8.665, 3.715], [6.915, 5.674, 10.611], [9.115, 0.185, 10.493]]}}, "run_times": ["melt and quench on the learned potential PET-MAD-S 1.6 (with VASP's single points, to correct its pressure), 6 runs (98 to 100 atoms): 2,955 to 4,076 s each on 16 vCPUs (AMD EPYC, Intel Xeon).", "r²SCAN+rVV10 relaxation in VASP, 6 runs (98 to 100 atoms): 549 to 4,928 s each on 16 vCPUs (AMD EPYC, Intel Xeon).", "r²SCAN response to a field in VASP, 4 runs (98 to 100 atoms): 1,036 to 2,517 s each on 16 vCPUs (AMD EPYC, Intel Xeon).", "r²SCAN+rVV10 force constants in VASP, 4 runs (98 to 100 atoms): 996 to 1,761 s each on 16 vCPUs (AMD EPYC).", "r²SCAN+rVV10 elastic constants in VASP, 6 runs (98 to 100 atoms): 1,980 to 3,574 s each on 16 vCPUs (AMD EPYC, Intel Xeon).", "HSE06 levels in VASP, 4 runs (98 to 100 atoms): 208 to 374 s each on 16 vCPUs (AMD EPYC, Intel Xeon).", "r²SCAN optical spectrum in VASP, 4 runs (98 to 100 atoms): 1,420 to 2,679 s each on 16 vCPUs (AMD EPYC)."]}